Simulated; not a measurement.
{"formula": "MgTe", "space_group": "P4/nmm", "property": "band gap", "method": {"name": "HSE06, without phonons or spin–orbit coupling, but for the values that name the coupling", "program": "dft", "known_error": "In our tests on 150 semiconductors to which it gave 1 to 4 eV, HSE06 missed the measured gap by 0.3 eV on average, and was up to about 1 eV too narrow in ionic ones."}, "notes": ["The change that spin–orbit coupling makes to the gap is from HSE06 made self-consistent with it.", "In our tests on 16 gaps under 4 eV, HSE06 with the coupling was 0.2 eV narrower than measured on average, and it can be 1 eV narrower in an ionic crystal."], "caution": "The crystal's structure or ground state is in some doubt; see the notes after the results.", "values": {"band_gap_eV": 2.58, "gap_type": "direct", "valence_top_at": "Γ", "conduction_bottom_at": "Γ", "least_direct_gap_eV": 2.58, "band_gap_with_spin_orbit_eV": 2.38, "least_direct_gap_with_spin_orbit_eV": 2.38}, "measured": ["Measured on MgTe (F-43m): band gap 3.6 eV.", "Measured on MgTe (F-43m): band gap 3.67 eV (2 K).", "Measured on MgTe (F-43m): band gap 3.5 eV (quoted in the Experimental column of Table 1)."], "structure": {"origin_choice": 2, "cell": {"a": 4.774, "c": 5.514}, "sites": [["Mg", "2a", 0.75, 0.25, 0], ["Te", "2c", 0.25, 0.25, 0.2755]], "relaxed_in": "r²SCAN+rVV10", "starting_structure": "a calculated one from the Alexandria database"}, "ground_state": {"method": "r²SCAN+rVV10", "program": "dft", "energy_above_hull_meV_per_atom": 96, "band_gap_eV": 2.34, "band_gap_with_spin_orbit_eV": 2.16, "magnetic_order": "none"}, "notes_on_the_results": {"notes": ["The remaining notes are on the crystal's structure and ground state.", "The crystal lies 96 meV per atom above another structure of this formula, a measured one (COD 1538744) in space group P6_3mc."]}, "run_times": {"this_property": ["HSE06 single point with band energies (4 atoms, 64 k-points, bands at 1 k-point): 6 s on 16 vCPUs (AMD EPYC).", "HSE06 single point (4 atoms, 32 k-points): 6 s on 16 vCPUs (AMD EPYC).", "HSE06+SOC single point (4 atoms, 32 k-points): 18 s on 16 vCPUs (AMD EPYC).", "Together these used 8.0 vCPU-minutes."]}}